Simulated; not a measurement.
{"formula": "SnS", "space_group": "Pnma", "property": "spin–orbit splittings at the band edges", "method": {"name": "r²SCAN with spin–orbit coupling", "program": "dft", "known_error": "In our tests on 11 semiconductors with no atom heavier than tellurium, r²SCAN's split-off energies were typically 5% under the measured ones (in Carrier and Wei, arXiv:cond-mat/0403409), while its gaps are usually too narrow, and its spin splittings have had only one test against measurement (Sakano et al., arXiv:1205.3005)."}, "notes": ["The bands, and so the gap, were made self-consistent with spin–orbit coupling, with no atom moved.", "The crystal has an inversion, which with time reversal keeps every level twofold, so no band's spins are split.", "Coordinates of k are in the reciprocal axes of the conventional cell.", "The remaining notes are on the crystal's structure and ground state.", "A crystal with this formula and space group has been made, but this one began from another, predicted structure, and needn't have the same arrangement of atoms."], "caution": "The crystal's structure or ground state is in some doubt; see the notes after the results.", "values": {"r²SCAN_gap_without_the_coupling_eV": 0.48, "r²SCAN_gap_with_the_coupling_eV": 0.47, "valence_top_at": "near k = (0, 0, 0.17)", "conduction_bottom_at": "near k = (0, 0.49, 0.5)", "valence_spin_splitting_meV": 0, "valence_spin_splitting_coefficient_α_eV_Å": 0, "conduction_spin_splitting_meV": 0, "conduction_spin_splitting_coefficient_α_eV_Å": 0}, "measured": ["Measured: band gap 1.1 eV (herzenbergite, indirect).", "Measured: band gap 1.07 eV (orthorhombic, ceramic).", "Measured: band gap 1.11 eV (orthorhombic, single crystal, 77 K, indirect, optical absorption)."], "structure": {"cell": {"a": 8.415, "b": 3.935, "c": 5.91}, "sites": [["Sn", "4c", 0.119, 0.25, 0.1781], ["S", "4c", 0.1735, 0.25, 0.618]], "relaxed_in": "r²SCAN+rVV10", "starting_structure": "a calculated one from the Alexandria database"}, "ground_state": {"method": "r²SCAN+rVV10", "program": "dft", "energy_above_hull_meV_per_atom": 11, "magnetic_order": "none"}, "notes_on_the_results": {"notes": ["Without the coupling, neither edge is a threefold level that lies clear of the other bands, so no split-off energy is given.", "The remaining notes are on the crystal's structure and ground state.", "The crystal lies 11 meV per atom above another structure of this formula, a measured one (COD 8104281) in space group Pnma too but with its atoms arranged differently.", "In r²SCAN+rVV10, a gap as narrow as this crystal's is often half the real one, or less."]}, "run_times": {"this_property": ["r²SCAN single point, 2 runs (8 atoms): 7 s (48 k-points) and 12 s (210 k-points) on 4 vCPUs (AMD EPYC).", "r²SCAN single point with band energies (8 atoms, 120 k-points, bands at 139 k-points): 9 s on 16 vCPUs (AMD EPYC).", "r²SCAN single point with band energies, 4 runs (8 atoms, 120 k-points): from 9 s (bands at 18 k-points) to 12 s (bands at 17 k-points) on 4 vCPUs (AMD EPYC), summing to 40 s.", "r²SCAN+SOC single point with band energies (8 atoms, 90 k-points, with a search for the band edges over many further k-points): 9 s on 16 vCPUs (AMD EPYC).", "Together these used 8.7 vCPU-minutes."]}}